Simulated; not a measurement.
{"formula": "MgS", "space_group": "Fm-3m", "property": "the optical frequencies, with the atoms that move in each", "method": {"name": "lattice dynamics at Γ, starting from the crystal as relaxed in r²SCAN+D4", "program": "our DFT code", "run_in": "r²SCAN+D4", "as_run": ["Our DFT code calculated the vibrations at Γ from displacements in r²SCAN+D4, for the relaxed crystal."], "in_general": "The harmonic frequencies at the zone centre of the primitive cell are calculated in the ground state's own method and magnetic order, for a metal or an insulator. They leave out the longitudinal shift, anharmonicity and the rest of the zone, so they can't show that a crystal is stable. Against 15 or more crystals' measurements, r²SCAN's and HSE06's highest frequency was typically 2 or 3% off, more if soft. Our DFT code gives the force constants, or VASP the forces on displaced atoms, from which our own scripts take them. The scripts impose the crystal's symmetry and the acoustic sum rule, and find the modes."}, "notes": ["Our DFT code calculated the vibrations at Γ from displacements in r²SCAN+D4, for the relaxed crystal."], "structure": {"cell": {"a": 5.184}, "sites": [["Mg", "4a", 0, 0, 0], ["S", "4b", 0.5, 0.5, 0.5]], "relaxed_in": "r²SCAN+D4", "starting_structure": "a measured one from the Crystallography Open Database"}, "values": {"lowest_optical_vibration_at_Γ_in_cm⁻¹": 244, "highest_vibration_at_Γ_without_the_longitudinal_shift_in_cm⁻¹": 244}, "notes_on_the_results": {"notes": ["Optical vibrations at Γ in cm⁻¹: 244 (×3). Its kinetic energy is 57% Mg and 43% S. In a polar crystal these are the transverse frequencies.", "Each element's frequency in cm⁻¹, if one of its atoms moved in every primitive cell, all in step, with the other atoms held, as a root mean square over sites and directions: Mg 184 and S 160. That leaves out the forces between an atom and its own copies, the nearest 3.7 Å away, so an atom that moved alone could be far faster. The root mean square of all the frequencies at Γ, with the three acoustic ones as zero, is 173 cm⁻¹."]}, "run_times": {"this_calculation": ["Our DFT code, r²SCAN+D4 finite-difference Γ-point phonons with their ground state (2 atoms, 7×7×7 k-mesh): 3 s on 4 vCPUs (AMD EPYC)."]}}